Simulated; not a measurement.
{"formula": "YGaO3", "space_group": "Pnma", "property": "Seebeck coefficient against doping and temperature", "of": {"carriers": "holes"}, "method": {"name": "Boltzmann equation at a constant relaxation time, on HSE06's bands with spin–orbit coupling, as our own script fitted them to its levels and r²SCAN's", "program": "The DFT code and BoltzTraP2 26.3.1", "known_error": "In our only tests with gaps over 1 eV in r²SCAN, on three oxides and TiCoSb, whose gaps reach 2.2 eV, it fell short of all 14 measured coefficients, typically by a third."}, "notes": ["BoltzTraP2 interpolated the bands from 117 k-points that symmetry leaves distinct, and misses further points near the edges by about 4 meV.", "Each mass is that of one parabolic band with as many holes and the same conductivity or Seebeck coefficient.", "The values without an axis are for grains of all orientations side by side.", "While one sign of carrier conducts, the coefficient depends on how the relaxation time changes with energy, and not on its length. The second set of values has scattering in proportion to the density of states, which in doped crystals missed measurements by more, nearly always falling short, and sometimes had the wrong sign.", "Doping only moves the Fermi level in the static crystal's bands, which is crude at 10²¹ per cm³. Phonon drag and polarons are left out, and whether the crystal can be so doped or so heated isn't calculated.", "The remaining notes are on the crystal's structure and ground state.", "The gap in r²SCAN is typically 20 to 30% too narrow, by our tests."], "caution": "Some of these results are doubtful; see the notes after them.", "structure": {"cell": {"a": 5.535, "b": 7.547, "c": 5.256}, "sites": [["Y", "4c", 0.0671, 0.25, 0.4821], ["Ga", "4a", 0, 0, 0], ["O", "4c", 0.4651, 0.25, 0.6057], ["O", "8d", 0.197, 0.5543, 0.6952]], "relaxed_in": "r²SCAN", "starting_structure": "a calculated one from the Materials Cloud three-dimensional crystals database, as copied in the data set Massive Atomic Diversity"}, "values": {"net_doping_per_cm3": [1e+18, 1e+19, 1e+20, 1e+21], "seebeck_coefficient_microvolt_per_K": {"300 K": [687, 490, 304, 170], "600 K": [844, 646, 449, 261], "900 K": [899, 701, 503, 307]}, "seebeck_coefficient_with_scattering_by_density_of_states_microvolt_per_K": {"300 K": [558, 360, 173, 30], "600 K": [713, 515, 318, 136], "900 K": [796, 598, 401, 210]}, "seebeck_coefficient_by_axis_microvolt_per_K": {"a": {"300 K": [719, 521, 331, 173], "600 K": [844, 646, 449, 257], "900 K": [896, 698, 500, 304]}, "b": {"300 K": [659, 462, 278, 161], "600 K": [840, 642, 445, 262], "900 K": [899, 700, 502, 308]}, "c": {"300 K": [728, 531, 341, 183], "600 K": [854, 656, 458, 266], "900 K": [904, 706, 508, 311]}}, "conductivity_over_relaxation_time_1e18_per_ohm_m_s": {"300 K": [0.0089, 0.088, 0.83, 6.3], "600 K": [0.0045, 0.045, 0.45, 4.1], "900 K": [0.0032, 0.032, 0.32, 3.1]}, "conductivity_over_relaxation_time_by_axis_1e18_per_ohm_m_s": {"a": {"300 K": [0.0076, 0.075, 0.74, 6.4], "600 K": [0.0043, 0.043, 0.43, 4.0], "900 K": [0.003, 0.03, 0.3, 2.9]}, "b": {"300 K": [0.015, 0.15, 1.3, 8.7], "600 K": [0.0066, 0.066, 0.65, 5.9], "900 K": [0.0047, 0.047, 0.46, 4.5]}, "c": {"300 K": [0.0043, 0.043, 0.43, 3.8], "600 K": [0.0027, 0.027, 0.27, 2.5], "900 K": [0.002, 0.02, 0.2, 1.9]}}, "fermi_level_below_the_valence_band_top_eV": {"300 K": [-0.13, -0.07, -0.01, 0.06], "600 K": [-0.37, -0.25, -0.13, 0.0], "900 K": [-0.62, -0.45, -0.27, -0.08]}, "conductivity_mass_in_electron_masses": {"300 K": [3.2, 3.2, 3.4, 4.5], "600 K": [6.2, 6.2, 6.3, 6.8], "900 K": [8.7, 8.7, 8.8, 9.1]}, "seebeck_mass_in_electron_masses": {"300 K": [4.5, 4.5, 4.9, 7.3], "600 K": [7.6, 7.6, 7.6, 8.0], "900 K": [7.7, 7.7, 7.7, 7.7]}, "highest_power_factor_over_relaxation_time_1e10_W_per_m_K2_s": {"300 K": 18, "600 K": 28, "900 K": 29}, "doping_at_that_power_factor_per_cm3": {"300 K": 1e+21, "600 K": 1e+21, "900 K": 1e+21}, "seebeck_coefficient_at_that_power_factor_microvolt_per_K": {"300 K": 170, "600 K": 261, "900 K": 307}, "gap_of_these_bands_eV": 5.81}, "ground_state": {"method": "r²SCAN", "program": "dft", "energy_above_hull_meV_per_atom": 31, "magnetic_order": "none"}, "notes_on_the_results": {"notes": ["The bands are r²SCAN's, corrected by a fit to HSE06's own levels at 40 k-points. Near the edges the fit misses a point that is left out of it by about 6 meV, on average.", "The bands have a gap of 5.81 eV, against a gap of 4.80 eV in r²SCAN with spin–orbit coupling.", "Within 0.3 eV of their top, the valence bands have maxima at Γ (one valley), at Γ (one valley, 0.04 eV lower), at the zone-boundary point k = (0.5, 0, 0.5) (one valley, shared by 2 bands, 0.10 eV lower), at Γ (one valley, 0.12 eV lower) and further off at other points. Here k is in the reciprocal axes of the conventional cell. Valleys with a barrier of under 15 meV between them count as one.", "The highest power factor is sought among the dopings of 10¹⁷ to 10²¹ per cm³ that give the coefficient the carriers' own sign, and leave the Fermi level within 0.5 eV of the gap. At 300, 600 and 900 K it is still rising at one of those limits."]}, "run_times": {"this_property": ["r²SCAN+SOC single point with band energies, 5 runs (20 atoms, 54 k-points): from 35 s (bands at 5 k-points) to 2.1 min (bands at 66 k-points) on 16 vCPUs (AMD EPYC), summing to 5.8 min.", "Gaussian-process model of a hybrid's correction to the bands, 3 runs: 1 to 2 s each on 4 vCPUs (AMD EPYC), summing to 5 s.", "HSE06+SOC single point with band energies, 3 runs (20 atoms, 24 k-points, light settings): from 8.4 min (bands at 9 k-points) to 10 min (bands at 12 k-points) on 32 vCPUs (AMD EPYC), summing to 28 min.", "BoltzTraP2, band interpolation and Boltzmann transport (20 atoms, 17 bands, 117 irreducible k-points): 6 s on 4 vCPUs (AMD EPYC).", "BoltzTraP2, band interpolation and search for valleys (20 atoms, 17 bands, 117 irreducible k-points): 3 s on 4 vCPUs (AMD EPYC).", "Together these used 17 vCPU-hours."]}}